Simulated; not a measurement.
{"formula": "HfAg", "space_group": "P4/nmm", "property": "the formation energy and the cohesive energy", "method": {"name": "the RPA on formation and cohesion, starting from the crystal as relaxed in r²SCAN", "program": "VASP 6.6.1", "as_run": ["VASP calculated the energy by the RPA, with exact exchange, on r²SCAN's orbitals, for the structure that r²SCAN relaxed, and moved no atom."], "by_quantity": ["formation energy, cohesive energy: RPA"], "in_general": "Exact exchange plus correlation in the random-phase approximation (RPA), on r²SCAN's orbitals, for the relaxed crystal, its elements and most free atoms, without vibrations. It takes metals and magnets. In our tests it missed 41 measured formation enthalpies by 0.05 eV per atom on average, and r²SCAN by 0.07. Twelve light insulators' cohesive energies were 0.1 to 0.4 eV per atom below the measurements in Goldzak et al. (2022). VASP gives the exchange and correlation energies. In a second check, our DFT code repeats them for the crystal and most elements, but no free atom. Our own scripts combine and extrapolate runs with several cutoffs, k-meshes, boxes and frozen cores.", "caveats": ["The error is judged from the changes with the k-mesh and from tests against a second program. The cohesive energy's error also has an allowance for the free atoms, which is largest, and partly a guess, for an open d shell. Both errors leave out the RPA's own error.", "The RPA's orbitals, r²SCAN's and not PBEsol's, were chosen here partly because they matched measured energies and volumes slightly better, in tests that may have included this crystal."]}, "notes": ["VASP calculated the energy by the RPA, with exact exchange, on r²SCAN's orbitals, for the structure that r²SCAN relaxed, and moved no atom.", "The error is judged from the changes with the k-mesh and from tests against a second program. The cohesive energy's error also has an allowance for the free atoms, which is largest, and partly a guess, for an open d shell. Both errors leave out the RPA's own error. The calculations went as far as 100 k-points for HfAg, with reduced cutoffs on the finest mesh."], "values": {"formation_energy_by_the_RPA_in_eV_per_atom": -0.09, "cohesive_energy_by_the_RPA_in_eV_per_atom": 4.63}, "structure": {"origin_choice": 2, "cell": {"a": 3.423, "c": 6.592}, "sites": [["Hf", "2c", 0.25, 0.25, 0.1415], ["Ag", "2c", 0.25, 0.25, 0.6145]], "relaxed_in": "r²SCAN", "starting_structure": "a calculated one from the Materials Project"}, "notes_on_the_results": {"notes": ["Formation energy by the RPA: −0.09 ± 0.03 eV per atom, from hcp Hf (space group P6_3/mmc) and fcc Ag (space group Fm-3m), whose energies were found beforehand. Solid Hf and Ag are as r²SCAN+rVV10 relaxed them.", "r²SCAN itself gives a formation energy of −0.110 eV per atom.", "Cohesive energy by the RPA: 4.63 ± 0.15 eV per atom, from free atoms, without zero-point motion. For comparison, it gives 6.3 ± 0.3 for hcp Hf and 2.74 for fcc Ag, in eV per atom.", "r²SCAN itself gives a cohesive energy of 4.73 eV per atom. On the same structure as the RPA, exact exchange alone gives 1.5 eV per atom. All of these leave out spin–orbit coupling, which lowers a free atom of Hf, whose shell is open. That alone would make a measured cohesive energy lower."], "on_the_method": {"uncertainty_of_the_calculation": {"formation energy": "0.03 eV per atom", "cohesive energy": "0.15 eV per atom"}}}, "run_times": {"this_calculation": ["Choice of k-meshes: 1 s on 4 vCPUs (AMD EPYC).", "VASP, r²SCAN ground state (4 atoms, 3,888 k-points): 3.6 min on 16 vCPUs (Intel Xeon).", "VASP, RPA@r²SCAN total energy with its ground state (4 atoms, 18 k-points, 460 eV cutoff, all bands, 307 eV response cutoff): 7.2 min on 32 vCPUs (AMD EPYC).", "VASP, RPA@r²SCAN total energy at reduced cutoffs with its ground state, 2 runs (4 atoms, 380 eV cutoff, bands to 194 eV, 132 eV response cutoff): 91 s (18 k-points) and 6.2 min (48 k-points) on 16 vCPUs.", "VASP, RPA@r²SCAN total energy at reduced cutoffs with its ground state (4 atoms, 100 k-points, 380 eV cutoff, bands to 194 eV, 132 eV response cutoff): 8.2 min on 32 vCPUs (Intel Xeon).", "Together these used 11 vCPU-hours."]}}